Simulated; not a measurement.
{"series": "Knocking atoms off Si(111), with one H on each top Si atom, then modified (added H: 12 in the cell, or 10.4 per nm²), along the normal", "what_changes": "the kicked atoms", "about": "These values are gathered from the members' own records, and the series may have further members that aren't given here. A pair of members is compared in the methods that have both. The methods disagree on it if two put it in opposite orders, each by more than any stated margin, and it's otherwise too close to tell if one is within that margin. Signs are counted likewise. A percentage is null where the mean size is within the margin. Agreement between methods doesn't show that they're right.", "quantities": [{"quantity": "the least kick that takes it off, in eV", "methods_and_checks": ["Molecular dynamics in r²SCAN in VASP, on few k-points, with each threshold found to within 3%. Where surfaces are compared, each has one site, chosen for its few bonds to the host, and beside a foreign atom if any is. It needn't be the easiest site. A group's atoms all get the same velocity, and the threshold for a recoil of just one of them could be quite different. A sample was searched again in other functionals. Three thresholds in r²SCAN were checked against electron-beam damage. A threshold's largest part is the energy to free an atom, which was checked by 24 elements' cohesive energies, without zero-point or spin–orbit terms. In r²SCAN those are a mean of 0.36 eV (6%) off, and the differences between elements 0.51 eV (25%), of which 94% have the right sign. The three thresholds meet the marks that were set beforehand, but those differences miss theirs, of 20%, so a comparison between elemental solids is rough."], "members": [{"member": "H from atom 45, with 1 bond to Si", "r²SCAN": 3.71}, {"member": "SiH₂ from atom 76, with 2 bonds to Si", "r²SCAN": 7.09}]}, {"quantity": "the frozen removal energy, in eV", "methods_and_checks": ["In VASP, on few k-points. The energy to take the kicked atoms far away with every atom frozen, theirs and the slab's, as single points on the r²SCAN structure. The slab and the free atoms are each neutral, and each the lowest that a few starting spins led to. The other methods start from r²SCAN's electronic states, and only rVV10 has long-range dispersion. Nothing relaxes, so it's more than a desorption energy. It can't be measured."], "members": [{"member": "H from atom 45, with 1 bond to Si", "r²SCAN": 3.66, "r²SCAN+rVV10": 3.67, "PBEsol": 3.68, "RPBE": 3.52, "HSE06": 3.65}, {"member": "SiH₂ from atom 76, with 2 bonds to Si", "r²SCAN": 5.38, "r²SCAN+rVV10": 5.5, "PBEsol": 5.33, "RPBE": 4.78, "HSE06": 5.37}], "agreement": {"margin": 0.1, "all methods": {"on_each_member's_sign": {"agree": 2, "disagree": 0}, "on_each_pair's_order": {"agree": 1, "disagree": 0}}, "r²SCAN+rVV10 against r²SCAN": {"on_each_member's_sign": {"agree": 2, "disagree": 0}, "on_each_pair's_order": {"agree": 1, "disagree": 0}, "mean_difference": 0.065, "mean_absolute_difference_as_percent_of_the_mean_size": 1.4, "mean_absolute_difference_in_changes_between_members_as_percent_of_their_mean_size": 6.4}, "PBEsol against r²SCAN": {"on_each_member's_sign": {"agree": 2, "disagree": 0}, "on_each_pair's_order": {"agree": 1, "disagree": 0}, "mean_difference": -0.015, "mean_absolute_difference_as_percent_of_the_mean_size": 0.8, "mean_absolute_difference_in_changes_between_members_as_percent_of_their_mean_size": 4.1}, "RPBE against r²SCAN": {"on_each_member's_sign": {"agree": 2, "disagree": 0}, "on_each_pair's_order": {"agree": 1, "disagree": 0}, "mean_difference": -0.37, "mean_absolute_difference_as_percent_of_the_mean_size": 8.2, "mean_absolute_difference_in_changes_between_members_as_percent_of_their_mean_size": 26.7}, "HSE06 against r²SCAN": {"on_each_member's_sign": {"agree": 2, "disagree": 0}, "on_each_pair's_order": {"agree": 1, "disagree": 0}, "mean_difference": -0.01, "mean_absolute_difference_as_percent_of_the_mean_size": 0.2, "mean_absolute_difference_in_changes_between_members_as_percent_of_their_mean_size": 0.0}}}]}